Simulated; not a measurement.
{"formula": "Ta4Nb5V", "space_group": "P4/mmm", "property": "magnetic moments under pressure", "method": {"name": "r²SCAN, from cells of slightly less and more volume with the shape and atoms relaxed, at 0 K", "program": "dft", "known_error": "In our tests of r²SCAN on three strongly magnetic metals, the net moment's fall with pressure was within 12% of the measured one in two of them, but three times too small in YFe₂, and in 29 crystals whose d ln m/d ln V was 1 or more, another meta-GGA found no magnetic order in half, and typically differed by a factor of two in the rest."}, "notes": ["The values leave out spin–orbit coupling.", "The remaining notes are on the crystal's structure and ground state.", "r²SCAN can give a metal moments that are too large, or that the real one lacks, and can choose the wrong order."], "structure": {"cell": {"a": 3.296, "c": 16.306}, "sites": [["Ta", "2g", 0, 0, 0.1015], ["Ta", "2g", 0, 0, 0.3043], ["Nb", "1c", 0.5, 0.5, 0], ["Nb", "2h", 0.5, 0.5, 0.2037], ["Nb", "2h", 0.5, 0.5, 0.4055], ["V", "1b", 0, 0, 0.5]], "relaxed_in": "r²SCAN", "starting_structure": "a calculated one from the Alexandria database"}, "values": {"log_moment_slope_with_log_volume": 5.09, "hydrostatic_bulk_modulus_GPa": 172}, "ground_state": {"method": "r²SCAN", "program": "dft", "energy_above_hull_meV_per_atom": 39, "magnetic_order": "antiferromagnetic"}, "notes_on_the_results": {"notes": ["With 2% less and more volume (steps of 0.02 in ln V), and the shape and atoms relaxed, in the same magnetic order, the pressure changes by +3.58 and −3.31 GPa, which is a bulk modulus of 172 GPa. Each 1% of volume changes a by 0.34% and c by 0.31%.", "The integral of the spin density's size, which is 0.26 μB per atom, changes by −10.34% when squeezed and by +10.01% when stretched, so d ln m/d ln V is 5.09."]}, "run_times": {"this_property": ["r²SCAN relaxation in a fixed cell, 7 runs (20 atoms, 256 k-points, spin-polarised): from 30 s (2 steps) to 2.0 min (3 steps) on 16 vCPUs, summing to 7.8 min."]}}